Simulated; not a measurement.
{"formula": "Sc2Mg2Cu2AuZn", "space_group": "P-4m2", "property": "vacancy", "of": {"defect": "Mg vacancy", "ends_as": "Zn on Mg's site beside a vacancy of Zn", "charge": 0}, "method": {"name": "r²SCAN supercell, relaxed in a fixed cell", "program": "dft", "known_error": "In 25 pure metals the vacancy's energy was 0.3 eV from the measured one on average and up to 1.1 eV off; no alloy or metallic compound was checked, and of magnetic compounds only two oxides, whose O vacancies were 0.3 and 0.9 eV too high."}, "notes": ["It is in a supercell of 64 atoms that repeats every 11.2 Å.", "In the compound the chemical potential of Mg is at most its element's, and wherever it is lower, the vacancy costs less by as much.", "The values leave out spin–orbit coupling."], "values": {"formation_energy_with_its_atom_put_in_its_element_eV": 1.22, "the_same_with_no_atom_moved_eV": 2.29, "element_as": "hcp Mg (space group P6_3/mmc)", "change_of_net_moment_muB": 0.0}, "structure": {"cell": {"a": 4.575, "c": 6.485}, "sites": [["Sc", "2g", 0, 0.5, 0.2514], ["Mg", "2g", 0, 0.5, 0.7481], ["Cu", "1a", 0, 0, 0], ["Cu", "1c", 0.5, 0.5, 0.5], ["Au", "1b", 0.5, 0.5, 0], ["Zn", "1d", 0, 0, 0.5]], "relaxed_in": "r²SCAN", "starting_structure": "a calculated one from the Open Quantum Materials Database"}, "ground_state": {"method": "r²SCAN", "program": "dft", "energy_above_hull_meV_per_atom": 37, "magnetic_order": "none"}, "notes_on_the_results": {"notes": ["Relaxing moves the nearest atoms: 4 Cu by 0.06 Å outwards on average; 2 Zn by up to 2.64 Å inwards; 2 Au by 0.01 Å outwards; 6 Sc by 0.04 to 0.23 Å inwards. One Zn atom moves into the empty site and leaves its own, so the defect is an antisite beside a vacancy of Zn. The distances that shorten by 0.4 Å or more, to under 3.6 Å, are 3 Sc–Zn from 5.37 to 3.12 Å, 2 Au–Zn from 4.58 to 2.82 Å, 1 Zn–Zn from 4.58 to 2.68 Å and 1 Cu–Zn from 5.61 to 2.79 Å.", "A learned potential (PET-OMat) gave DFT its first guess. It also pushed the atoms around this vacancy to look for other minima, and the lowest that it reached in that way led DFT to the form that counts. Such a search can miss a still lower one. Also relaxed: the same site from its first guess, 0.81 eV higher (its largest move is Zn's 0.77 Å and its shortest new contact is Cu–Zn at 2.64 Å). That comparison is only on the relaxation's coarser k-points."]}, "run_times": {"this_property": ["The learned potential PET-OMat, relaxations of a supercell with a vacancy (63 atoms, 1 defect position): 48 s on 16 vCPUs (Intel Xeon).", "r²SCAN relaxation in a fixed cell, 4 runs (3×3×3 k-mesh): from 46 s (63 atoms, 4 steps) to 4.0 min (63 atoms, 10 steps) on 16 vCPUs, summing to 9.3 min.", "r²SCAN single point, 8 runs (63 atoms): from 57 s (3×3×3 k-mesh, spin-polarised) to 8.0 min (5×5×5 k-mesh) on 16 vCPUs, summing to 21 min.", "r²SCAN single point, 2 runs (8 atoms): 18 s (216 k-points) and 33 s (1,000 k-points) on 4 vCPUs (Intel Xeon).", "Together these used 8.3 vCPU-hours.", "Its runs, timed or not, include those on the perfect crystal, but not any shared ones behind its element's energy."]}}